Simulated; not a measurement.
{"material": "ZrGe on InGaP₂(110)", "family": "metallic compounds on III–V and II–VI semiconductors", "design": {"semiconductor": "InGaP2", "face": "(110)", "contact": "ZrGe"}, "name": "ZrGe on InGaP₂(110)", "semiconductor": "InGaP2", "semiconductor_face": "(110)", "contact": "ZrGe", "contact_structure": "FeB type", "contact_space_group": "Pnma", "spin": "none, so any magnetic order is left out", "terminating_element": null, "segregated_element": null, "method": "Periodic cells of alternating semiconductor and contact, each with two interfaces and its own orientation of the contact, which takes the strain. The learned potential PET-MAD chose each cell's endings and arrangement. Our DFT code then relaxed all but the semiconductor's middle in r²SCAN (PAW, 480 eV). A barrier joins r²SCAN's Fermi level to the bulk's HSE06 band edges through the electrostatic potential in that middle, with spin–orbit coupling in the valence edge. It and the interface energy are means of the cell's two interfaces. The interface energy is against the bulk semiconductor and the strained contact, whose strain energy is the learned potential's, at the chemical potentials given, which are in the middle of any range that is left free, and against the pure element for any added atoms. That with no reservoir has each cell at the potentials that favour it least, of those that the two crystals allow with the difference between the two mixed elements held as given. A relaxation has settled once its forces are under 0.12 eV/Å and the next step promises under 0.03 eV, or once they are under 0.35 eV/Å and two steps have gained under 0.03 eV.", "check_against_measurements": {"summary": "This method failed its comparison with measurements on such contacts. Against 47 published barriers of cleanly laid contacts on III–V crystals, nearly all pure metals and two on an antimony-covered face, it was 0.30 eV off (root mean square), and 0.19 eV too low on average. The difference between two contacts on one crystal was 0.22 eV off, which is worse than the 0.17 eV of predicting none, though the difference between two semiconductors under one metal did beat that. These compounds, the ordered alloys and interface energies are unchecked. So these values are this method's, and aren't known to be a real contact's.", "properties": {}}, "notes": ["every interface is clean and at 0 K; the search lets the outer 3 to 4 Å of each crystal mix, which for a reactive metal can take up most or all of the contact, as that may be only 11 Å thick", "the search is short and can miss the lowest arrangement, and the barriers have no image lowering or band bending", "the k-mesh is shifted to leave out the zone's centre, so states at a band's very edge aren't sampled; a negative barrier means that the Fermi level lies in the band, and its size is rough", "VASP supplied the band edges' small steps from the k-mesh to the true extrema, and the spin–orbit shift", "the two mixed elements' chemical potentials differ as the energies of formation of InP and GaP do, or as nearly as the contact allows", "InGaP₂ is an ordered crystal, which stands for the alloy with equal parts"], "caution": "Some of these results are doubtful; see the notes after them.", "electron_barrier_eV": 0.76, "hole_barrier_eV": 0.98, "hse06_band_gap_eV": 1.73, "interface_energy_J_per_m2": 0.26, "interface_energy_with_no_reservoir_J_per_m2": 1.15, "values_are": "means over the cells", "cells_without_a_result": 0, "barrier_standard_error_eV": 0.1, "barrier_standard_error_is": "from these cells' scatter", "chemical_potentials_against_the_elements_eV": {"In": -0.35, "Ga": -0.64, "P": -0.35, "Zr": -0.88, "Ge": -0.88}, "cells": [{"contact_face": "(100)", "contact_strains_percent": [5.6, 2.3], "area_angstrom2": 45.7, "formula": "Ga13Ge16In12P28Zr21", "electron_barrier_eV": 0.77, "hole_barrier_eV": 0.97, "interface_energy_J_per_m2": 0.04, "k_mesh": [4, 4, 1], "largest_force_eV_per_angstrom": 0.092, "relaxation_settled": true, "thickest_mixed_layer_angstrom": 1.8, "contact_atoms": 37, "contact_atoms_over_3.6_angstrom_from_the_semiconductors": 25, "structure_from_the_learned_potential": {"lattice_angstrom": [[4.002, 5.714, 0.0], [-4.002, 5.714, 0.0], [-0.92, -1.242, 42.62]], "species": ["Ge", "Ge", "Ge", "Ge", "Zr", "Zr", "Zr", "Zr", "P", "P", "P", "P", "Ga", "Ga", "In", "In", "P", "P", "Ga", "P", "Ga", "P", "P", "In", "P", "In", "Ga", "P", "Ga", "P", "P", "In", "P", "In", "Ga", "P", "Ga", "P", "P", "In", "P", "In", "Ga", "P", "Ga", "P", "P", "P", "In", "In", "Ga", "Ga", "P", "P", "In", "P", "In", "Zr", "P", "Ga", "P", "P", "Zr", "Zr", "Zr", "Zr", "Ge", "Ge", "Ge", "Ge", "Zr", "Zr", "Zr", "Zr", "Ge", "Ge", "Ge", "Ge", "Zr", "Zr", "Zr", "Zr", "Ge", "Ge", "Ge", "Ge", "Zr", "Zr", "Zr", "Zr"], "cartesian_positions_angstrom": [[0.001, 11.362, -15.005], [0.001, 5.649, -15.005], [-2.0, 7.42, -14.184], [2.001, 7.42, -14.184], [-2.0, 4.394, -13.472], [2.001, 4.394, -13.472], [0.001, 1.465, -12.273], [0.001, 7.184, -12.271], [-0.0, 4.251, -11.783], [-0.0, 9.966, -11.783], [-1.994, 7.042, -10.21], [2.007, 7.042, -10.21], [0.01, 11.278, -9.845], [0.01, 5.563, -9.846], [-1.998, 8.488, -8.109], [2.003, 8.488, -8.108], [0.003, 10.042, -7.91], [0.003, 4.328, -7.91], [4.002, 5.714, -6.003], [-2.001, 7.021, -6.003], [0.0, 5.714, -6.003], [2.001, 7.021, -6.003], [0.0, 10.119, -4.002], [2.001, 2.857, -4.002], [0.0, 4.406, -4.002], [-2.001, 2.857, -4.002], [4.002, 5.714, -2.001], [-2.001, 7.021, -2.001], [0.0, 5.714, -2.001], [2.001, 7.021, -2.001], [0.0, 10.119, 0.0], [2.001, 2.857, 0.0], [0.0, 4.406, 0.0], [-2.001, 2.857, 0.0], [4.002, 5.714, 2.001], [-2.001, 7.021, 2.001], [0.0, 5.714, 2.001], [2.001, 7.021, 2.001], [0.0, 10.119, 4.002], [2.001, 2.857, 4.002], [0.0, 4.406, 4.002], [-2.001, 2.857, 4.002], [4.002, 5.714, 6.003], [-2.001, 7.021, 6.003], [0.0, 5.714, 6.003], [2.001, 7.021, 6.003], [-0.002, 10.067, 7.963], [-0.008, 4.423, 7.963], [-2.028, 8.584, 7.993], [2.045, 8.517, 8.088], [-0.037, 5.79, 9.877], [0.071, 11.211, 10.029], [-2.069, 6.97, 9.925], [1.961, 7.072, 10.295], [1.036, 9.138, 11.761], [0.413, 4.715, 11.869], [0.995, 2.196, 12.087], [2.79, 5.692, 12.84], [-0.963, 8.849, 13.4], [-1.12, 4.344, 13.57], [-3.007, 5.995, 14.484], [1.106, 6.055, 14.681], [0.98, 8.766, 15.165], [1.149, 3.205, 15.227], [-0.994, 5.943, 16.239], [3.138, 6.046, 16.349], [-0.935, 3.27, 17.085], [-0.929, 9.049, 17.142], [1.055, 7.221, 17.855], [-2.897, 7.237, 17.883], [1.058, 4.492, 18.747], [-2.91, 4.466, 18.742], [-0.929, 1.629, 19.764], [-0.916, 7.346, 19.775], [-0.923, 10.06, 20.656], [-0.922, 4.336, 20.671], [1.08, 6.162, 21.335], [-2.925, 6.163, 21.331], [1.081, 3.166, 22.248], [1.074, 8.88, 22.247], [3.082, 6.02, 23.246], [-0.923, 6.021, 23.247], [-0.923, 9.018, 24.165], [-0.923, 3.303, 24.162], [1.08, 7.194, 24.834], [-2.922, 7.194, 24.835], [1.079, 4.495, 25.717], [-2.922, 4.495, 25.717], [-0.921, 1.627, 26.753], [-0.92, 7.341, 26.753]]}, "structure_relaxed_in_r2scan": {"lattice_angstrom": [[4.002, 5.714, 0.0], [-4.002, 5.714, 0.0], [-0.919, -1.321, 42.523]], "species": ["Ge", "Ge", "Ge", "Ge", "Zr", "Zr", "Zr", "Zr", "P", "P", "P", "P", "Ga", "Ga", "In", "In", "P", "P", "Ga", "P", "Ga", "P", "P", "In", "P", "In", "Ga", "P", "Ga", "P", "P", "In", "P", "In", "Ga", "P", "Ga", "P", "P", "In", "P", "In", "Ga", "P", "Ga", "P", "P", "P", "In", "In", "Ga", "Ga", "P", "P", "In", "P", "In", "Zr", "P", "Ga", "P", "P", "Zr", "Zr", "Zr", "Zr", "Ge", "Ge", "Ge", "Ge", "Zr", "Zr", "Zr", "Zr", "Ge", "Ge", "Ge", "Ge", "Zr", "Zr", "Zr", "Zr", "Ge", "Ge", "Ge", "Ge", "Zr", "Zr", "Zr", "Zr"], "cartesian_positions_angstrom": [[-0.001, 11.472, -14.989], [-0.0, 5.758, -14.99], [-2.003, 7.432, -14.189], [2.0, 7.432, -14.188], [-2.001, 4.4, -13.478], [2.0, 4.399, -13.478], [-0.001, 1.473, -12.238], [-0.002, 7.189, -12.239], [-0.001, 4.219, -11.784], [-0.0, 9.933, -11.785], [-2.001, 7.007, -10.208], [2.0, 7.007, -10.208], [0.001, 11.261, -9.843], [0.001, 5.547, -9.843], [-2.001, 8.472, -8.122], [2.001, 8.472, -8.122], [-0.0, 10.03, -7.899], [-0.0, 4.317, -7.899], [4.002, 5.714, -6.003], [-2.001, 7.021, -6.003], [0.0, 5.714, -6.003], [2.001, 7.021, -6.003], [0.0, 10.119, -4.002], [2.001, 2.857, -4.002], [0.0, 4.406, -4.002], [-2.001, 2.857, -4.002], [4.002, 5.714, -2.001], [-2.001, 7.021, -2.001], [0.0, 5.714, -2.001], [2.001, 7.021, -2.001], [0.0, 10.119, 0.0], [2.001, 2.857, 0.0], [0.0, 4.406, 0.0], [-2.001, 2.857, 0.0], [4.002, 5.714, 2.001], [-2.001, 7.021, 2.001], [0.0, 5.714, 2.001], [2.001, 7.021, 2.001], [0.0, 10.119, 4.002], [2.001, 2.857, 4.002], [0.0, 4.406, 4.002], [-2.001, 2.857, 4.002], [4.002, 5.714, 6.003], [-2.001, 7.021, 6.003], [0.0, 5.714, 6.003], [2.001, 7.021, 6.003], [-0.01, 10.058, 7.94], [-0.012, 4.424, 7.973], [-2.038, 8.572, 8.0], [2.039, 8.515, 8.089], [-0.022, 5.792, 9.908], [0.069, 11.204, 10.009], [-2.065, 6.961, 9.947], [1.974, 7.088, 10.302], [1.024, 9.148, 11.751], [0.446, 4.732, 11.907], [1.026, 2.208, 12.096], [2.802, 5.726, 12.91], [-0.947, 8.863, 13.42], [-1.125, 4.256, 13.557], [-3.003, 5.973, 14.516], [1.141, 6.056, 14.755], [0.98, 8.744, 15.182], [1.147, 3.218, 15.215], [-1.013, 5.925, 16.259], [3.164, 6.012, 16.425], [-0.914, 3.233, 17.13], [-0.935, 9.002, 17.156], [1.051, 7.265, 17.878], [-2.896, 7.304, 17.91], [1.073, 4.537, 18.735], [-2.922, 4.506, 18.737], [-0.929, 1.686, 19.798], [-0.91, 7.386, 19.809], [-0.922, 10.1, 20.654], [-0.921, 4.401, 20.654], [1.088, 6.119, 21.334], [-2.928, 6.124, 21.322], [1.079, 3.134, 22.175], [1.08, 8.847, 22.176], [3.083, 5.983, 23.272], [-0.925, 5.989, 23.264], [-0.92, 8.971, 24.119], [-0.92, 3.262, 24.116], [1.081, 7.248, 24.792], [-2.922, 7.249, 24.794], [1.08, 4.539, 25.626], [-2.922, 4.539, 25.628], [-0.92, 1.668, 26.716], [-0.92, 7.382, 26.715]]}}, {"contact_face": "(110)", "contact_strains_percent": [5.6, -1.3], "area_angstrom2": 45.7, "formula": "Ga14Ge13In12P28Zr18", "electron_barrier_eV": 0.92, "hole_barrier_eV": 0.81, "interface_energy_J_per_m2": 0.34, "rough_electron_barriers_at_the_semiconductors_upper_and_lower_faces_from_the_field_in_its_middle_eV": [0.86, 0.98], "k_mesh": [6, 4, 1], "largest_force_eV_per_angstrom": 0.107, "relaxation_settled": true, "thickest_mixed_layer_angstrom": 1.2, "contact_atoms": 31, "contact_atoms_over_3.6_angstrom_from_the_semiconductors": 16, "structure_from_the_learned_potential": {"lattice_angstrom": [[0.0, 5.714, 0.0], [-8.004, 0.0, 0.0], [-1.275, -2.762, 39.957]], "species": ["Ge", "Ge", "Zr", "Zr", "P", "Ge", "Zr", "Zr", "Ga", "P", "P", "P", "Ga", "Ga", "In", "In", "P", "P", "Ga", "P", "Ga", "P", "P", "In", "P", "In", "Ga", "P", "Ga", "P", "P", "In", "P", "In", "Ga", "P", "Ga", "P", "P", "In", "P", "In", "Ga", "P", "Ga", "P", "P", "P", "In", "In", "Ga", "Ga", "P", "P", "P", "P", "In", "In", "Ga", "Zr", "Zr", "P", "P", "Zr", "Zr", "Ge", "Ge", "Zr", "Zr", "Ge", "Ge", "Zr", "Zr", "Ge", "Ge", "Zr", "Zr", "Ge", "Ge", "Zr", "Zr", "Ge", "Ge", "Zr", "Zr"], "cartesian_positions_angstrom": [[-5.264, 4.068, -15.201], [-1.877, 1.132, -15.04], [-2.596, 4.171, -14.447], [-7.612, 5.67, -14.01], [-0.266, 2.823, -13.441], [-4.988, 5.733, -13.145], [-5.674, 2.711, -12.773], [-2.597, 1.589, -12.49], [-1.061, 4.487, -11.818], [-3.546, 4.126, -11.78], [-6.023, 1.33, -10.297], [-1.998, 1.354, -9.977], [-0.027, 5.724, -9.888], [-4.006, 5.737, -9.865], [-6.009, 2.738, -8.126], [-2.002, 2.913, -7.987], [-4.053, 4.375, -7.966], [-7.952, 4.38, -7.958], [-4.002, 0.0, -6.003], [-6.003, 1.308, -6.003], [0.0, 0.0, -6.003], [-2.001, 1.308, -6.003], [-4.002, 4.406, -4.002], [-6.003, 2.857, -4.002], [0.0, 4.406, -4.002], [-2.001, 2.857, -4.002], [-4.002, 0.0, -2.001], [-6.003, 1.308, -2.001], [0.0, 0.0, -2.001], [-2.001, 1.308, -2.001], [-4.002, 4.406, 0.0], [-6.003, 2.857, 0.0], [0.0, 4.406, 0.0], [-2.001, 2.857, 0.0], [-4.002, 0.0, 2.001], [-6.003, 1.308, 2.001], [0.0, 0.0, 2.001], [-2.001, 1.308, 2.001], [-4.002, 4.406, 4.002], [-6.003, 2.857, 4.002], [0.0, 4.406, 4.002], [-2.001, 2.857, 4.002], [-4.002, 0.0, 6.003], [-6.003, 1.308, 6.003], [0.0, 0.0, 6.003], [-2.001, 1.308, 6.003], [-0.007, 4.357, 7.913], [-4.003, 4.404, 8.002], [-2.03, 2.825, 8.048], [-5.983, 2.84, 8.048], [-7.966, 5.709, 9.813], [-4.027, 5.634, 10.031], [-2.014, 1.246, 10.074], [-5.993, 1.301, 10.1], [-7.847, 4.282, 11.651], [-4.17, 4.284, 12.01], [-1.835, 2.642, 12.229], [-6.012, 2.452, 12.467], [-0.997, 5.672, 13.057], [-6.199, 5.325, 13.72], [-3.153, 4.333, 14.391], [-4.128, 1.102, 14.65], [-0.525, 3.997, 15.0], [-1.509, 1.427, 15.269], [-6.229, 2.81, 15.697], [-7.137, 5.902, 16.252], [-3.67, 3.002, 16.703], [-4.489, 5.73, 17.056], [-1.345, 4.252, 17.512], [-2.175, 1.232, 17.964], [-6.725, 4.057, 18.238], [-7.557, 1.356, 18.713], [-4.472, 2.845, 19.274], [-5.281, 5.856, 19.686], [-1.832, 3.0, 19.959], [-2.65, 5.718, 20.418], [-7.571, 4.232, 20.899], [-0.364, 1.225, 21.362], [-4.958, 4.106, 21.688], [-5.752, 1.393, 22.113], [-2.649, 2.858, 22.566], [-3.461, 5.896, 23.041], [-8.047, 3.053, 23.361], [-0.856, 5.763, 23.862], [-5.784, 4.291, 24.316]]}, "structure_relaxed_in_r2scan": {"lattice_angstrom": [[0.0, 5.714, 0.0], [-8.004, 0.0, 0.0], [-1.131, -2.801, 40.039]], "species": ["Ge", "Ge", "Zr", "Zr", "P", "Ge", "Zr", "Zr", "Ga", "P", "P", "P", "Ga", "Ga", "In", "In", "P", "P", "Ga", "P", "Ga", "P", "P", "In", "P", "In", "Ga", "P", "Ga", "P", "P", "In", "P", "In", "Ga", "P", "Ga", "P", "P", "In", "P", "In", "Ga", "P", "Ga", "P", "P", "P", "In", "In", "Ga", "Ga", "P", "P", "P", "P", "In", "In", "Ga", "Zr", "Zr", "P", "P", "Zr", "Zr", "Ge", "Ge", "Zr", "Zr", "Ge", "Ge", "Zr", "Zr", "Ge", "Ge", "Zr", "Zr", "Ge", "Ge", "Zr", "Zr", "Ge", "Ge", "Zr", "Zr"], "cartesian_positions_angstrom": [[-5.284, 4.158, -15.22], [-1.902, 1.207, -15.06], [-2.611, 4.244, -14.456], [-7.634, 5.687, -14.065], [-0.303, 2.818, -13.462], [-4.979, 5.796, -13.197], [-5.717, 2.765, -12.794], [-2.589, 1.565, -12.469], [-1.057, 4.495, -11.829], [-3.502, 4.087, -11.808], [-6.016, 1.317, -10.321], [-1.974, 1.338, -9.969], [-0.013, 5.673, -9.9], [-3.997, 5.712, -9.88], [-6.014, 2.716, -8.137], [-2.002, 2.91, -7.993], [-4.063, 4.361, -7.957], [-7.946, 4.364, -7.939], [-4.002, 0.0, -6.003], [-6.003, 1.308, -6.003], [0.0, 0.0, -6.003], [-2.001, 1.308, -6.003], [-4.002, 4.406, -4.002], [-6.003, 2.857, -4.002], [0.0, 4.406, -4.002], [-2.001, 2.857, -4.002], [-4.002, 0.0, -2.001], [-6.003, 1.308, -2.001], [0.0, 0.0, -2.001], [-2.001, 1.308, -2.001], [-4.002, 4.406, 0.0], [-6.003, 2.857, 0.0], [0.0, 4.406, 0.0], [-2.001, 2.857, 0.0], [-4.002, 0.0, 2.001], [-6.003, 1.308, 2.001], [0.0, 0.0, 2.001], [-2.001, 1.308, 2.001], [-4.002, 4.406, 4.002], [-6.003, 2.857, 4.002], [0.0, 4.406, 4.002], [-2.001, 2.857, 4.002], [-4.002, 0.0, 6.003], [-6.003, 1.308, 6.003], [0.0, 0.0, 6.003], [-2.001, 1.308, 6.003], [-0.026, 4.344, 7.912], [-4.025, 4.394, 7.995], [-2.052, 2.818, 8.045], [-6.001, 2.832, 8.042], [-8.011, 5.69, 9.82], [-4.08, 5.618, 10.034], [-2.06, 1.233, 10.055], [-6.042, 1.291, 10.066], [-7.908, 4.293, 11.696], [-4.198, 4.251, 12.027], [-1.916, 2.593, 12.234], [-6.077, 2.43, 12.425], [-1.004, 5.717, 13.118], [-6.211, 5.371, 13.766], [-3.189, 4.297, 14.425], [-4.121, 1.147, 14.655], [-0.55, 4.067, 15.012], [-1.517, 1.464, 15.318], [-6.26, 2.818, 15.763], [-7.148, 5.863, 16.324], [-3.674, 2.985, 16.721], [-4.458, 5.739, 17.09], [-1.346, 4.26, 17.555], [-2.159, 1.281, 18.019], [-6.687, 4.093, 18.261], [-7.532, 1.406, 18.745], [-4.446, 2.854, 19.31], [-5.261, 5.852, 19.733], [-1.79, 3.013, 20.004], [-2.593, 5.742, 20.461], [-7.522, 4.276, 20.92], [-0.309, 1.29, 21.409], [-4.88, 4.144, 21.706], [-5.672, 1.433, 22.156], [-2.593, 2.866, 22.618], [-3.384, 5.893, 23.115], [-7.95, 3.068, 23.383], [-0.731, 5.799, 23.902], [-5.68, 4.334, 24.32]]}}, {"contact_face": "(100)", "contact_strains_percent": [4.8, 3.1], "area_angstrom2": 68.6, "formula": "Ga20Ge24In18P43Zr30", "electron_barrier_eV": 0.58, "hole_barrier_eV": 1.15, "interface_energy_J_per_m2": 0.4, "k_mesh": [4, 4, 1], "largest_force_eV_per_angstrom": 0.106, "relaxation_settled": true, "thickest_mixed_layer_angstrom": 0.0, "contact_atoms": 54, "contact_atoms_over_3.6_angstrom_from_the_semiconductors": 36, "structure_from_the_learned_potential": {"lattice_angstrom": [[4.002, 5.714, 0.0], [-8.004, 5.714, 0.0], [-0.312, -0.03, 42.471]], "species": ["Ge", "Ge", "Ge", "Ge", "Ge", "Ge", "Zr", "Zr", "Zr", "Zr", "Zr", "Zr", "P", "P", "P", "P", "P", "P", "Ga", "Ga", "Ga", "In", "In", "In", "P", "P", "P", "Ga", "P", "Ga", "P", "Ga", "P", "P", "In", "P", "In", "P", "In", "Ga", "P", "Ga", "P", "Ga", "P", "P", "In", "P", "In", "P", "In", "Ga", "P", "Ga", "P", "Ga", "P", "P", "In", "P", "In", "P", "In", "Ga", "P", "Ga", "P", "Ga", "P", "P", "P", "P", "In", "In", "In", "Ga", "Ga", "P", "P", "P", "Ga", "P", "P", "In", "In", "In", "P", "Ga", "P", "Ga", "P", "P", "P", "Zr", "Zr", "Zr", "Zr", "Zr", "Zr", "Ge", "Ge", "Ge", "Ge", "Ge", "Ge", "Zr", "Zr", "Zr", "Zr", "Zr", "Zr", "Ge", "Ge", "Ge", "Ge", "Ge", "Ge", "Zr", "Zr", "Zr", "Zr", "Zr", "Zr", "Ge", "Ge", "Ge", "Ge", "Ge", "Ge", "Zr", "Zr", "Zr", "Zr", "Zr", "Zr"], "cartesian_positions_angstrom": [[-2.604, 1.86, -14.972], [-3.92, 5.707, -14.865], [-5.239, 9.378, -14.904], [-4.888, 3.134, -14.16], [-6.274, 6.942, -14.224], [0.398, 5.04, -14.108], [-0.798, 0.325, -13.528], [-2.148, 4.171, -13.362], [-3.334, 7.996, -13.077], [-5.568, 5.103, -12.312], [0.098, 7.083, -12.19], [1.257, 3.096, -12.298], [-4.371, 9.99, -11.685], [-1.325, 2.242, -11.763], [-2.819, 5.907, -11.549], [-1.423, 8.668, -10.742], [1.924, 7.008, -9.953], [-6.212, 6.982, -10.211], [0.335, 4.93, -10.306], [-4.103, 11.324, -9.787], [-4.345, 5.344, -9.873], [-1.987, 2.882, -7.988], [-2.006, 8.491, -8.164], [-6.01, 8.462, -8.076], [0.035, 4.38, -8.007], [-4.02, 10.008, -7.88], [-4.018, 4.348, -7.852], [-4.002, 5.714, -6.003], [-2.001, 7.021, -6.003], [4.002, 5.714, -6.003], [-6.003, 7.021, -6.003], [0.0, 5.714, -6.003], [2.001, 7.021, -6.003], [-4.002, 4.406, -4.002], [-2.001, 8.57, -4.002], [-4.002, 10.119, -4.002], [2.001, 2.857, -4.002], [0.0, 4.406, -4.002], [-2.001, 2.857, -4.002], [-4.002, 5.714, -2.001], [-2.001, 7.021, -2.001], [4.002, 5.714, -2.001], [-6.003, 7.021, -2.001], [0.0, 5.714, -2.001], [2.001, 7.021, -2.001], [-4.002, 4.406, 0.0], [-2.001, 8.57, 0.0], [-4.002, 10.119, 0.0], [2.001, 2.857, 0.0], [0.0, 4.406, 0.0], [-2.001, 2.857, 0.0], [-4.002, 5.714, 2.001], [-2.001, 7.021, 2.001], [4.002, 5.714, 2.001], [-6.003, 7.021, 2.001], [0.0, 5.714, 2.001], [2.001, 7.021, 2.001], [-4.002, 4.406, 4.002], [-2.001, 8.57, 4.002], [-4.002, 10.119, 4.002], [2.001, 2.857, 4.002], [0.0, 4.406, 4.002], [-2.001, 2.857, 4.002], [-4.002, 5.714, 6.003], [-2.001, 7.021, 6.003], [4.002, 5.714, 6.003], [-6.003, 7.021, 6.003], [0.0, 5.714, 6.003], [2.001, 7.021, 6.003], [-4.006, 4.352, 7.914], [-0.004, 4.379, 7.966], [-3.999, 10.158, 8.108], [-2.034, 8.576, 8.002], [-1.991, 2.825, 8.005], [-5.99, 8.581, 8.014], [-4.062, 5.699, 9.811], [-0.015, 5.653, 9.944], [-2.047, 6.943, 9.953], [1.973, 6.976, 10.016], [-5.976, 7.051, 10.054], [-3.981, 11.471, 10.166], [-4.123, 4.336, 11.688], [0.024, 4.285, 11.891], [-2.073, 2.885, 11.933], [-5.921, 8.498, 12.144], [-1.722, 8.071, 12.178], [-4.408, 10.601, 12.482], [-4.322, 5.264, 13.783], [-2.941, 9.708, 13.851], [0.369, 5.03, 14.109], [-1.963, 6.373, 14.1], [1.25, 7.459, 14.112], [-6.423, 7.292, 14.411], [3.245, 6.022, 15.022], [-3.887, 7.765, 15.342], [-2.326, 4.042, 15.383], [-5.842, 5.069, 16.078], [-0.451, 6.976, 16.218], [0.881, 3.23, 16.295], [-4.62, 9.793, 17.116], [-1.779, 2.055, 17.166], [-3.316, 5.894, 17.232], [-2.203, 8.498, 17.698], [-7.496, 6.587, 17.779], [-0.86, 4.742, 17.816], [-3.664, 3.616, 18.685], [-5.012, 7.504, 18.731], [1.67, 5.573, 18.726], [-0.316, 2.733, 19.71], [-1.687, 6.559, 19.707], [-3.005, 10.323, 19.661], [1.142, 7.53, 20.62], [-4.22, 5.595, 20.6], [-5.536, 9.446, 20.637], [0.088, 5.03, 21.281], [-1.241, 8.83, 21.269], [-6.571, 6.905, 21.275], [-2.445, 4.106, 22.185], [-3.78, 7.907, 22.178], [2.891, 6.023, 22.192], [0.887, 3.155, 23.186], [-0.442, 6.977, 23.187], [-5.781, 5.051, 23.188], [-1.907, 2.162, 24.118], [-3.226, 5.97, 24.085], [-4.56, 9.776, 24.092], [-0.876, 4.693, 24.762], [-2.206, 8.464, 24.774], [-7.543, 6.575, 24.765], [-3.698, 3.715, 25.662], [-5.003, 7.468, 25.64], [1.66, 5.544, 25.663], [-0.333, 2.75, 26.66], [-1.663, 6.524, 26.703], [-2.993, 10.323, 26.671]]}, "structure_relaxed_in_r2scan": {"lattice_angstrom": [[4.002, 5.714, 0.0], [-8.004, 5.714, 0.0], [-0.294, -0.026, 42.38]], "species": ["Ge", "Ge", "Ge", "Ge", "Ge", "Ge", "Zr", "Zr", "Zr", "Zr", "Zr", "Zr", "P", "P", "P", "P", "P", "P", "Ga", "Ga", "Ga", "In", "In", "In", "P", "P", "P", "Ga", "P", "Ga", "P", "Ga", "P", "P", "In", "P", "In", "P", "In", "Ga", "P", "Ga", "P", "Ga", "P", "P", "In", "P", "In", "P", "In", "Ga", "P", "Ga", "P", "Ga", "P", "P", "In", "P", "In", "P", "In", "Ga", "P", "Ga", "P", "Ga", "P", "P", "P", "P", "In", "In", "In", "Ga", "Ga", "P", "P", "P", "Ga", "P", "P", "In", "In", "In", "P", "Ga", "P", "Ga", "P", "P", "P", "Zr", "Zr", "Zr", "Zr", "Zr", "Zr", "Ge", "Ge", "Ge", "Ge", "Ge", "Ge", "Zr", "Zr", "Zr", "Zr", "Zr", "Zr", "Ge", "Ge", "Ge", "Ge", "Ge", "Ge", "Zr", "Zr", "Zr", "Zr", "Zr", "Zr", "Ge", "Ge", "Ge", "Ge", "Ge", "Ge", "Zr", "Zr", "Zr", "Zr", "Zr", "Zr"], "cartesian_positions_angstrom": [[-2.661, 1.815, -14.931], [-3.965, 5.705, -14.858], [-5.274, 9.372, -14.901], [-4.854, 3.154, -14.19], [-6.274, 6.975, -14.204], [0.408, 5.019, -14.107], [-0.794, 0.282, -13.5], [-2.176, 4.171, -13.363], [-3.296, 8.014, -13.088], [-5.519, 5.182, -12.302], [0.124, 7.061, -12.217], [1.255, 3.085, -12.245], [-4.368, 9.946, -11.651], [-1.331, 2.227, -11.775], [-2.856, 5.926, -11.528], [-1.402, 8.658, -10.822], [1.935, 6.995, -9.96], [-6.218, 6.994, -10.198], [0.354, 4.938, -10.296], [-4.095, 11.327, -9.782], [-4.349, 5.401, -9.831], [-1.978, 2.868, -8.003], [-2.004, 8.472, -8.22], [-6.014, 8.471, -8.074], [0.025, 4.4, -8.006], [-4.01, 10.004, -7.874], [-4.021, 4.33, -7.842], [-4.002, 5.714, -6.003], [-2.001, 7.021, -6.003], [4.002, 5.714, -6.003], [-6.003, 7.021, -6.003], [0.0, 5.714, -6.003], [2.001, 7.021, -6.003], [-4.002, 4.406, -4.002], [-2.001, 8.57, -4.002], [-4.002, 10.119, -4.002], [2.001, 2.857, -4.002], [0.0, 4.406, -4.002], [-2.001, 2.857, -4.002], [-4.002, 5.714, -2.001], [-2.001, 7.021, -2.001], [4.002, 5.714, -2.001], [-6.003, 7.021, -2.001], [0.0, 5.714, -2.001], [2.001, 7.021, -2.001], [-4.002, 4.406, 0.0], [-2.001, 8.57, 0.0], [-4.002, 10.119, 0.0], [2.001, 2.857, 0.0], [0.0, 4.406, 0.0], [-2.001, 2.857, 0.0], [-4.002, 5.714, 2.001], [-2.001, 7.021, 2.001], [4.002, 5.714, 2.001], [-6.003, 7.021, 2.001], [0.0, 5.714, 2.001], [2.001, 7.021, 2.001], [-4.002, 4.406, 4.002], [-2.001, 8.57, 4.002], [-4.002, 10.119, 4.002], [2.001, 2.857, 4.002], [0.0, 4.406, 4.002], [-2.001, 2.857, 4.002], [-4.002, 5.714, 6.003], [-2.001, 7.021, 6.003], [4.002, 5.714, 6.003], [-6.003, 7.021, 6.003], [0.0, 5.714, 6.003], [2.001, 7.021, 6.003], [-4.006, 4.362, 7.926], [-0.006, 4.384, 7.987], [-3.994, 10.157, 8.092], [-2.029, 8.567, 8.017], [-1.996, 2.82, 8.023], [-5.987, 8.582, 8.024], [-4.051, 5.695, 9.849], [-0.017, 5.638, 10.004], [-2.037, 6.954, 9.978], [1.98, 6.957, 10.018], [-5.969, 7.053, 10.055], [-3.963, 11.45, 10.182], [-4.117, 4.331, 11.726], [0.026, 4.262, 11.964], [-2.08, 2.861, 11.938], [-5.894, 8.481, 12.165], [-1.777, 8.153, 12.186], [-4.432, 10.634, 12.48], [-4.242, 5.37, 13.803], [-2.953, 9.795, 13.874], [0.477, 5.052, 14.171], [-2.019, 6.422, 14.033], [1.203, 7.473, 14.144], [-6.431, 7.308, 14.434], [3.264, 6.075, 15.014], [-3.918, 7.828, 15.31], [-2.177, 4.03, 15.303], [-5.807, 5.122, 16.093], [-0.508, 6.934, 16.217], [0.908, 3.213, 16.342], [-4.596, 9.832, 17.12], [-1.788, 2.078, 17.184], [-3.241, 5.897, 17.207], [-2.222, 8.509, 17.691], [-7.515, 6.557, 17.797], [-0.869, 4.689, 17.855], [-3.67, 3.598, 18.644], [-5.014, 7.507, 18.69], [1.655, 5.557, 18.699], [-0.339, 2.706, 19.726], [-1.726, 6.546, 19.715], [-3.014, 10.308, 19.695], [1.089, 7.508, 20.607], [-4.259, 5.59, 20.578], [-5.566, 9.431, 20.621], [0.1, 5.034, 21.261], [-1.208, 8.832, 21.264], [-6.536, 6.921, 21.257], [-2.438, 4.108, 22.13], [-3.764, 7.927, 22.128], [2.917, 6.024, 22.133], [0.904, 3.17, 23.179], [-0.425, 6.979, 23.191], [-5.764, 5.076, 23.185], [-1.882, 2.165, 24.067], [-3.195, 5.975, 24.035], [-4.533, 9.786, 24.052], [-0.916, 4.665, 24.719], [-2.247, 8.46, 24.734], [-7.574, 6.574, 24.717], [-3.705, 3.686, 25.595], [-5.02, 7.46, 25.553], [1.621, 5.538, 25.576], [-0.369, 2.728, 26.635], [-1.697, 6.497, 26.661], [-2.997, 10.325, 26.635]]}}], "notes_on_the_results": {"notes": ["in cells 1, 2 and 3 the two interfaces together are rich in the semiconductor's anions, as the search could choose among a face's endings and add atoms; a real contact with fewer to draw on could have another barrier", "in 1 of its 3 cells the two crystals have mixed, so the interface isn't abrupt: the barrier there is that of the mixed layer found, and not of the contact's own crystal and face, and the interface energy includes the heat of that reaction, as far as this thin cell and short search let it go", "the search could add or remove atoms at the chemical potentials given, as if from a reservoir, and the interface energy includes what that gained; had the two crystals been their only source, with pure elements left over or the alloy's proportions shifted, the same cells would give 1.15 J/m², or less if those elements reacted in turn"]}, "run_times": ["structure search with the learned potential PET-MAD, 3 runs (85 to 135 atoms): 324 to 547 s each on 16 vCPUs (AMD EPYC).", "r²SCAN relaxation in our DFT code, 3 runs (85 to 135 atoms): 43 to 141 s each on 16 vCPUs (AMD EPYC).", "r²SCAN single point in our DFT code (90 atoms): 218 s on 16 vCPUs (AMD EPYC).", "r²SCAN single point in our DFT code, 2 runs (85 to 135 atoms): 94 to 164 s each on 16 vCPUs (AMD EPYC)."]}